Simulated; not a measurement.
{"formula": "FeNi3", "space_group": "Pm-3m", "property": "surface energy and work function", "of": {"face": "(1 0 0)", "terminations": ["FeNi, with 2 Ni at 1.76 Å beneath it as cut", "2 Ni, with FeNi at 1.76 Å beneath it as cut"]}, "method": {"name": "r²SCAN on a slab", "program": "dft", "known_error": "In our r²SCAN tests on four faces of Fe and Ni, work functions were 0.25 to 1.0 eV too low, and Fe's mean surface energy matched measurement; other magnets' are untested."}, "notes": ["The slab was started in the crystal's magnetic order, and no other was tried at the face.", "The surface stress is rough: in our test on one face of a metal, it went from 0.8 to 1.9 N/m with the mesh and the thickness.", "The moments are sizes, for each element's outermost atoms, however deep those lie. Each is within a sphere whose radius is about 0.4 of its atom's shortest bond, so a change in that bond at the face changes the value by that alone.", "The cut breaks 32.4 Fe–Ni (2.48 Å) and 32.4 Ni–Ni (2.48 Å) bonds per nm², for the two new faces together.", "The slab's two sides differ, so its energy and stress are their means, and any pair of numbers is in the order of the terminations.", "The slab is bare and stoichiometric. A learned potential (PET-OMat) chose its cut and starting positions, from which r²SCAN relaxed it, with its middle held. A reconstruction may have been missed, and no other thickness was tried.", "The remaining notes are on the crystal's structure and ground state.", "r²SCAN can give a metal moments that are too large, or that the real one lacks, and can choose the wrong order."], "structure": {"cell": {"a": 3.514}, "sites": [["Fe", "1a", 0, 0, 0], ["Ni", "3c", 0, 0.5, 0.5]], "relaxed_in": "r²SCAN", "starting_structure": "a measured one from the Crystallography Open Database", "slab": {"atoms": 12, "thickness_A": 10.5, "surface_cell": {"a": 3.51, "b": 3.51, "gamma": 90.0}}}, "values": {"mean_surface_energy_J_per_m2": 2.61, "work_function_eV": [4.76, 4.69], "mean_tensile_surface_stress_averaged_over_directions_N_per_m": 2.5, "outer_atoms_move_out_from_slab_middle_A": [{"Fe": 0.03, "Ni": -0.09}, {"Ni": -0.07}], "moment_within_spheres_of_topmost_atoms_μB": [{"Fe": 3.27, "Ni": 0.78}, {"Fe": 3.11, "Ni": 0.84}], "their_moment_within_spheres_in_the_crystal_μB": [{"Fe": 3.19, "Ni": 0.81}, {"Fe": 3.19, "Ni": 0.81}]}, "ground_state": {"method": "r²SCAN", "program": "dft", "energy_above_hull_meV_per_atom": 0, "magnetic_order": "ferromagnetic"}, "run_times": {"this_property": ["The learned potential PET-OMat, first guess at the structure, which DFT may not use (4 atoms): 8 s on 4 vCPUs (Intel Xeon).", "The learned potential PET-OMat, screening and relaxations of candidate slabs, 3 runs (at most 96 atoms): from 22 s (1 face) to 78 s (8 faces) on 16 vCPUs, summing to 2.1 min.", "r²SCAN relaxation in a fixed cell, 4 runs (spin-polarised, cell with vacuum, 4 steps): from 76 s (24 atoms, 64 k-points) to 26 min (40 atoms, 48 k-points) on 16 vCPUs, summing to 38 min.", "r²SCAN single point, 5 runs (spin-polarised): from 76 s (12 atoms, 256 k-points, cell with vacuum) to 16 min (40 atoms, 88 k-points, cell with vacuum) on 16 vCPUs, summing to 31 min.", "r²SCAN single point, 3 runs (4 atoms, spin-polarised): from 2.0 min (4,864 k-points) to 2.9 min (4,752 k-points) on 4 vCPUs (Intel Xeon 6975P-C), summing to 7.6 min.", "Together these used 19 vCPU-hours.", "These runs were for 4 cuts of its faces together."]}}